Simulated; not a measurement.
{"reaction": "W(vtms)(CO)5 → W(vtms)(CO)4 + CO", "what": "Loss of CO from pentacarbonyl(vinyltrimethylsilane)tungsten as a neutral molecule, in the gas", "ligands": {"vtms": "vinyltrimethylsilane", "CO": "carbonyl"}, "about": "Each species is calculated as one uncharged molecule in vacuum, in its lowest form found, whatever its form in a real solid, liquid or vapour. Molecules are chosen to fill series, and some have never been made.", "series": ["Loss of CO from M(vtms)(CO)5 as a neutral molecule, in the gas", "Loss of CO from W(CO)5Z (Z neutral) as a neutral molecule, in the gas"], "method": {"program": "The DFT code, in Gaussian basis sets, with all electrons and scalar relativity (X2C).", "structures": "Shapes, conformers and spins were searched with the learned potential OrbMol-v2. The lowest few of each spin were then relaxed in PBE0-D3(BJ), which also gave the harmonic vibrations. That used x2c-TZVPPall on C and H, and the energies' basis on other atoms.", "energies": "Single points on those structures, each with a search for lower electronic states, in x2c-TZVPPall (quadruple zeta from K on) with added diffuse functions, and with no counterpoise correction. Open shells are unrestricted, and so is a singlet where that lowers it. Each species has the spin that is lowest in ωB97M-V, which is the main method. ωB97M(2) is a double hybrid. Its second-order term can fail badly for a partly filled d shell, above all in the first row.", "CCSD(T)": "On restricted Hartree–Fock orbitals, in x2c-TZVPPall, plus MP2's change on going to x2c-QZVPPall with added diffuse functions. Hf to Hg instead have cc-pwCVTZ-PP and cc-pwCVQZ-PP, with core potentials. The valence is correlated, with any shells just under it, and the rest is frozen. It isn't extrapolated to a complete basis.", "thermal_terms": "An ideal gas at 1 bar, of rigid rotors with PBE0-D3(BJ)'s unscaled harmonic vibrations. The entropy of modes under about 100 cm⁻¹ is damped by Grimme's formula. Only one conformer counts, so entropies and free energies of floppy molecules are rough. All the methods share these terms, and the spin–orbit shift.", "charges_and_bond_orders": "Intrinsic charges and spin populations come from the DFT code's own form of intrinsic atomic orbitals, and bond orders are Wiberg–Mayer indices in similar orbitals.", "spin_orbit_coupling": "Its shift is that of self-consistent two-component PBE0, in a triple-zeta basis with spin–orbit core potentials on heavy atoms. A light degenerate radical has its first-order lowering instead, and a free F, Cl or Br atom has its hydride's shift plus that lowering (an atom's from the DFT code's built-in PBE atom)."}, "check_against_measurements": "On 25 measured binding enthalpies of neutral ligands (mostly CO on transition metals, and amines and ethers on group 13), ωB97M-V is off by a mean of 13 kJ/mol (12%), and misses the marks that were set beforehand. Its changes between like molecules are 52% off, and 23 of the 27 clear ones have the right sign. The other methods' mean errors are PBE0-D3(BJ) 14% (a miss), r²SCAN-D4 17% (a miss), ωB97M(2) 27% (a miss), CCSD(T) 9.9% on 18. CCSD(T)'s leaves out 2 cases with a free Cu atom or opposed spins, withheld by a rule made after this check showed that such values can be far off.", "check_of_the_search": "Of 139 random reactions that were searched again, with 2.5 times the effort and other random starts, 0 of 263 species and 2 of 32 saddles came out over 4 kJ/mol lower. The largest fall in a barrier was 41 kJ/mol (13%). The reaction enthalpies moved by a mean of 0.1 kJ/mol (0.04%). That leaves out 1 whose repeat hadn't ended.", "products_less_reactants": {"enthalpy_at_298_K_kJ_per_mol": {"ωB97M-V": 124.9, "PBE0-D3(BJ)": 142.1, "r²SCAN-D4": 147.8, "ωB97M(2)": 130.5, "CCSD(T)": 125.2}, "agreement": "The 5 values agree on its sign. They span 23 kJ/mol, or 18% of ωB97M-V's.", "its_parts_kJ_per_mol": {"ωB97M-V electronic energy": 133.3, "spin–orbit shift": -0.5, "PBE0-D3(BJ) zero-point energy": -9.4, "heating to 298 K": 1.5}, "PBE0-D3(BJ)_entropy_at_298_K_J_per_mol_K": 148, "ωB97M-V_Gibbs_energy_at_1_bar_kJ_per_mol": {"298 K": 81, "500 K": 49, "700 K": 18}, "D3(BJ)_dispersion's_part_of_PBE0's_value_kJ_per_mol": 8.7}, "the_broken_bond_in_PBE0-D3(BJ)": {"ligand": "CO", "distances_Å": {"W–C": 2.042}, "bond_order": 0.81, "relaxed_force_constant_N_per_m": 248, "ligand's_intrinsic_charge_e": -0.04, "ligand's_Bader_charge_e": -0.27, "electronic_energy_to_part_the_unrelaxed_fragments_kJ_per_mol": 217, "their_relaxation_afterwards_kJ_per_mol": {"the rest": -65, "the ligand": -1}}, "ceilings_on_the_rate": {"method": "A rough ceiling, as no path was searched: the equilibrium constant, times the rate at which the two products would rejoin if every collision of hard spheres 5 Å across did so, and at most kT/h. A barrier to rejoining, a change of spin or the need to line up makes the real rate lower, perhaps by powers of ten. It's the forward rate alone, in the high-pressure limit, so a small molecule at a reactor's pressure can be far slower, and a surface far faster. The rates aren't checked against measurements, and an error of 10 kJ/mol changes one 8-fold at 300 °C. The methods share their entropies, whose error can be tenfold too, and isn't in the spread.", "200 °C": {"log10_of_the_rate_per_s": {"ωB97M-V": 4.0, "PBE0-D3(BJ)": 2.1, "r²SCAN-D4": 1.4, "ωB97M(2)": 3.3, "CCSD(T)": 3.9}, "spread_across_methods_in_powers_of_ten": 2.5, "in_ωB97M-V": {"set_by": "the products' parting", "ΔH_kJ_per_mol": 123, "log10_of_the_prefactor_of_exp(−ΔH/RT)_per_s": 17.6}}, "300 °C": {"log10_of_the_rate_per_s": {"ωB97M-V": 6.4, "PBE0-D3(BJ)": 4.8, "r²SCAN-D4": 4.3, "ωB97M(2)": 5.8, "CCSD(T)": 6.3}, "spread_across_methods_in_powers_of_ten": 2.1, "in_ωB97M-V": {"set_by": "the products' parting", "ΔH_kJ_per_mol": 122, "log10_of_the_prefactor_of_exp(−ΔH/RT)_per_s": 17.5}}, "400 °C": {"log10_of_the_rate_per_s": {"ωB97M-V": 8.0, "PBE0-D3(BJ)": 6.7, "r²SCAN-D4": 6.3, "ωB97M(2)": 7.6, "CCSD(T)": 8.0}, "spread_across_methods_in_powers_of_ten": 1.8, "in_ωB97M-V": {"set_by": "the products' parting", "ΔH_kJ_per_mol": 121, "log10_of_the_prefactor_of_exp(−ΔH/RT)_per_s": 17.5}}}, "species": [{"species": "W(vtms)(CO)5", "name": "pentacarbonyl(vinyltrimethylsilane)tungsten", "formula": "C10H12O5SiW", "spin": "singlet", "spins_tried": ["singlet", "triplet", "quintet"], "starts_relaxed": {"by the learned potential": 44, "by DFT, until clearly higher": 5}, "in_PBE0-D3(BJ)": {"bonds_to_the_centre": [{"ligand": "vtms", "count": 1, "binds": "by 2 of its 2 possible donor atoms", "distances_Å": {"W–C": [2.402, 2.43]}, "sum_of_those_bonds'_orders": 0.62, "ligand's_intrinsic_charge_e": -0.04}, {"ligand": "CO", "count": 1, "distances_Å": {"W–C": 1.994}, "bond_order": 1.0, "relaxed_force_constant_N_per_m": 298, "ligand's_intrinsic_charge_e": -0.04}, {"ligand": "CO", "count": 4, "distances_Å": {"W–C": 2.039}, "bond_order": 0.84, "relaxed_force_constant_N_per_m": 237, "ligand's_intrinsic_charge_e": -0.05}], "angles_degrees": {"C–W–C": [86, 87, 88, 89, 90, 92, 173, 177], "C–W–vtms": [88, 92, 94, 95, 177]}, "centre's_charge_e": {"intrinsic": 0.29, "Bader": 1.52}, "dipole_moment_D": 3.33, "highest_filled_level_eV": -6.52, "orbital_gap_eV": 4.84, "zero_point_energy_kJ_per_mol": 519.2, "entropy_at_298_K_J_per_mol_K": 648, "strongest_harmonic_infrared_bands_[cm⁻¹,km/mol]": [[858, 110], [865, 212], [2053, 2088], [2072, 3004], [2181, 301]], "atoms_Å": "W 0.000 0.000 0.000; C 0.170 -0.382 2.365; C -0.490 -1.490 1.856; Si 0.276 -3.212 1.893; C 0.061 -4.177 0.307; C 2.087 -3.079 2.346; C -0.637 -4.110 3.262; H -0.371 0.430 2.838; H 1.220 -0.449 2.625; H -1.576 -1.456 1.912; H 0.599 -3.735 -0.533; H 0.447 -5.189 0.451; H -0.991 -4.261 0.028; H 2.215 -2.632 3.333; H 2.521 -4.082 2.382; H 2.670 -2.501 1.629; H -0.539 -3.584 4.214; H -1.702 -4.200 3.035; H -0.240 -5.120 3.393; C 0.084 0.889 -1.783; O 0.131 1.404 -2.803; C -1.627 1.139 0.462; O -2.532 1.795 0.692; C 1.227 1.487 0.665; O 1.910 2.330 1.014; C 1.641 -1.082 -0.530; O 2.568 -1.637 -0.901; C -1.251 -1.356 -0.876; O -1.970 -2.068 -1.400"}}, {"species": "W(vtms)(CO)4", "name": "tetracarbonyl(vinyltrimethylsilane)tungsten", "formula": "C9H12O4SiW", "spin": "singlet", "spins_tried": ["singlet", "triplet", "quintet"], "starts_relaxed": {"by the learned potential": 46, "by DFT, until clearly higher": 4}, "in_PBE0-D3(BJ)": {"bonds_to_the_centre": [{"ligand": "vtms", "count": 1, "binds": "by 2 of its 2 possible donor atoms", "distances_Å": {"W–C": [2.345, 2.377]}, "sum_of_those_bonds'_orders": 0.68, "ligand's_intrinsic_charge_e": -0.05}, {"ligand": "CO", "count": 1, "distances_Å": {"W–C": 1.938}, "bond_order": 1.23, "relaxed_force_constant_N_per_m": 362, "ligand's_intrinsic_charge_e": -0.07}, {"ligand": "CO", "count": 2, "distances_Å": {"W–C": 2.028}, "bond_order": 0.86, "relaxed_force_constant_N_per_m": 254, "ligand's_intrinsic_charge_e": -0.07}, {"ligand": "CO", "count": 1, "distances_Å": {"W–C": 1.99}, "bond_order": 1.04, "relaxed_force_constant_N_per_m": 300, "ligand's_intrinsic_charge_e": -0.07}], "angles_degrees": {"C–W–C": [84, 85, 86, 87, 90, 167], "C–W–vtms": [93, 97, 173]}, "centre's_charge_e": {"intrinsic": 0.32, "Bader": 1.47}, "dipole_moment_D": 5.46, "highest_filled_level_eV": -6.16, "orbital_gap_eV": 4.2, "zero_point_energy_kJ_per_mol": 496.4, "entropy_at_298_K_J_per_mol_K": 598, "strongest_harmonic_infrared_bands_[cm⁻¹,km/mol]": [[867, 235], [2018, 1246], [2050, 1972], [2063, 744], [2147, 544]], "atoms_Å": "W 0.000 0.000 0.000; C -0.515 2.262 -0.514; C -1.243 1.892 0.612; Si -0.460 2.108 2.289; C 1.241 1.290 2.107; C -0.180 3.912 2.695; C -1.442 1.306 3.657; H -0.981 2.334 -1.490; H 0.407 2.823 -0.408; H -2.300 1.678 0.489; H 1.609 1.066 3.112; H 1.345 0.283 1.627; H 1.966 1.949 1.631; H 0.400 4.022 3.615; H -1.133 4.427 2.837; H 0.359 4.420 1.893; H -0.987 1.541 4.622; H -1.498 0.222 3.565; H -2.463 1.695 3.674; C -0.980 -0.631 -1.549; O -1.569 -0.992 -2.470; C -1.451 -0.913 1.083; O -2.285 -1.502 1.597; C 1.473 0.527 -1.299; O 2.271 0.767 -2.079; C 0.934 -1.751 0.138; O 1.467 -2.763 0.210"}}, {"species": "CO", "name": "carbon monoxide", "formula": "CO", "smiles": "[C-]#[O+]", "spin": "singlet"}], "run_times": ["search over shapes, conformers and spins, with the learned potential OrbMol-v2, 3 runs (2 to 29 atoms): 11 to 783 s each on 4 vCPUs (AMD EPYC, Intel Xeon).", "PBE0-D3(BJ) relaxations and vibrations, in the DFT code, 2 runs (27 to 29 atoms): 1,535 to 2,152 s each on 16 vCPUs (AMD EPYC).", "single points in four functionals, with PBE0's charges and bond orders, in the DFT code, 2 runs (27 to 29 atoms): 306 to 347 s each on 16 vCPUs (AMD EPYC, Intel Xeon).", "PBE0-D3(BJ) relaxations and vibrations, in the DFT code (2 atoms): 6 s on 4 vCPUs (AMD EPYC).", "single points in four functionals, with PBE0's charges and bond orders, in the DFT code (2 atoms): 9 s on 4 vCPUs (AMD EPYC).", "PBE0 single points without and with spin–orbit coupling, in the DFT code, 2 runs (27 to 29 atoms): 28 to 39 s each on 16 vCPUs (AMD EPYC).", "CCSD(T) in a triple-zeta basis, and MP2 in a quadruple-zeta one, in the DFT code, 2 runs (27 to 29 atoms): 107 to 112 s each on one H200.", "PBE0 single points without and with spin–orbit coupling, in the DFT code (2 atoms): 3 s on 4 vCPUs (AMD EPYC).", "CCSD(T) in a triple-zeta basis, and MP2 in a quadruple-zeta one, in the DFT code (2 atoms): 3 s on 4 vCPUs (AMD EPYC).", "PBE0-D3(BJ) single points of the two unrelaxed fragments, in the DFT code (27 atoms): 93 s on 8 vCPUs (AMD EPYC)."]}